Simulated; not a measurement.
{"series": "Guests put into the same voids of amorphous Ru₄₆W₂₈N₂₆, in which only the guest changes", "guest": "W", "host": "amorphous Ru₄₆W₂₈N₂₆", "what": "One extra W atom, put in turn into each cell's roomiest void and the roomiest that lies 4.5 Å or more from that, and the lowest way that was found out of the place in which it comes to rest. That can be the site of a host atom, which it has pushed away. These are single hops, often uphill or with neighbours moving too, and not a path across the film.", "method": "Plane-wave PAW DFT in our DFT code, in neutral cells at the host's own lattice, with a Gaussian smearing of 0.1 eV and no vibrational terms. r²SCAN relaxed the atoms to about 0.025 eV/Å, and ran climbing-image elastic bands to 0.06, at the one k-point (¼, ¼, ¼) and without the program's default test that a top has only one unstable direction. Its energies are single points with a search for lower electronic states, on a shifted 2×2×2 mesh, with a smooth cutoff centred on 510 eV, and are extrapolated to no smearing. PBEsol and RPBE have the same structures, scaled to the host's volume in that functional, with no relaxation or search of their own, so a very low barrier can come out negative. They start from r²SCAN's state, or for a foreign guest from V to Ni afresh, with a moment on it.", "search": "The learned potential PET-MAD-S 1.6 let the guest fall, up to six times, to any lower state that it found within 2 Å or behind a barrier under 0.3 eV. It then pulled it in up to 16 directions until it rested in a well 2 Å or more away, and relaxed up to six of those paths. r²SCAN ran up to four of the lowest. From r²SCAN's start, another learned potential then made bands to up to 32 points around the guest, and r²SCAN ran up to three of the lowest. Where r²SCAN met a lower start, both searches proposed again from there, for up to six rounds in all. r²SCAN's lowest band from the last start that moves the guest 1.8 Å or more is given, with any that ends in a well preferred. In 1 of the voids a like guest's result pointed to a much lower path or site, so its path, or its whole structure with this guest in its place, was tried too, with more rounds from any lower start. ", "definitions": "The solution energy is the cell's with the guest, less the host's and that of an atom of the guest's element. Where the host relaxed to a lower state once the guest was taken out, that state is the reference (host_settled_by_eV). The barrier is the path's top over its start, and the top over the element is the sum of those two. Any settling of the glass along the path counts in its top and end. An element's reference is its crystal, relaxed in each functional: body-centred cubic W. A rate is (kT/h) exp(−barrier/kT), with that prefactor assumed, for a guest that is already at the start. It ignores the hop back, and so is no rate of diffusion. Neighbours lie within 0.45 Å of the sum of the two covalent radii. Charges and volumes are Bader's, and are null where the program warned of unstable basins at or beside the guest, and for Be, whose charges proved erratic. Moments are Hirshfeld's, and in a host that is otherwise no magnet a small one on the cell alone may be an artefact. atoms_near lists those within 3.6 Å of the guest, by their x, y and z from it in Å. band is at the one k-point, and gives each image's distance of the guest from its start in Å, and its energy in eV. Of the other bands, an unfinished one was usually stopped as too high, so its top is no saddle, and one to no well ends under 0.05 eV below its top. band's_warnings are the program's own codes. estimated_change_at_a_relaxed_volume_eV comes from the pressures and the bulk modulus, and isn't included in any value.", "lab_check": "This missed its check. It rests on three loose measurements of Cu's activation energy, with a mark of 25% on average. The last probably includes the energy of solution, and our mean top over the element is 58% under it. We found no value that we could use for amorphous Ta–N, Ta–Si–N, Ti–Si–N, W–N or a carbide. In 32 scored cases in metallic glasses the same barrier was on average 53% off, and too low in all. So these single hops' barriers and rates shouldn't be taken for those of long-range diffusion. No solution energy was checked.", "known_errors": "Sites differ, so in nitrides and carbides a case's mean solution energy has a standard error of about 0.24 eV (34% of its typical size), and its mean barrier one of 0.23 eV (18%). In other hosts those are 0.16 eV (26%) and 0.18 eV (16%). A missed path leaves a barrier too high, and a missed site leaves a solution energy too high and usually its barrier too low. A settling of the glass that no run exposed counts as binding, and leaves a solution energy too low. The later rounds of the search lowered the first round's top by over 0.1 eV in 161 of 791 voids. In 5% of hops the motion across the top is chiefly the host's, so the barrier of the guest's own step may differ. In 15 cases, a search twice as hard from another seed moved 90 solution energies by a mean of 0.24 eV (31% of their mean size): 22 down and 14 up by over 0.1 eV, and at worst by 2.0. It moved 88 barriers by a mean of 0.29 eV (22% of their mean size): 22 down and 24 up by over 0.1 eV, and at worst by 2.5. It moved those 15 cases' mean barriers by a mean of 0.16 eV (12% of their mean size). Going from the one k-point to the mesh moved 1309 barriers of voids and vacancies by a mean of 0.05 eV (5% of their mean size), and a 3×3×3 mesh then moved 16 voids' barriers by a mean of 0.02 eV (1% of their mean size). VASP's r²SCAN, on the same structures, differed from 23 barriers by a mean of 0.005 eV (0.5% of their mean size). The test of a top's order left 13 voids' barriers unchanged, 12 of them in metallic glasses. Three more, in trial cells of nitrides, gave no comparison, as the repeat found a lower start. No larger cell was tried.", "the_host": {"cells": "3 periodic cells with no surface, chosen from four or five for a low energy and no strong Bragg peak, though so small a cell can be partly ordered or demixed. Learned potentials quenched them from the melt (NEP89, under 1 GPa, at about 9 and 30 K/ps; PET-MAD-S 1.6 at about 200 K/ps), with springs to keep hot anions from pairing. The learned PET-MAD-S 1.6 annealed each briefly and kept whichever of 400 or more local disturbances, swaps of unlike atoms among them, lowered it, and r²SCAN relaxed it to about zero stress. Such a glass can still settle further, and a deposited film can be more porous, less pure or crystalline.", "atoms_in_a_cell": {"N": 28, "Ru": 50, "W": 30}, "in_r²SCAN_without_spin": {"density_g_cm3": 13.04, "one_cell's_rough_bulk_modulus_GPa": 260, "states_at_the_Fermi_level_per_eV_and_atom": 0.58, "mean_Bader_charges_e": {"N": -1.32, "Ru": -0.07, "W": 1.34}}}, "over_the_voids": {"solution_energy_eV": {"count": 6, "mean": {"r²SCAN": 0.35, "PBEsol": 0.14, "RPBE": 0.5}, "r²SCAN's_range": [-0.84, 0.84], "r²SCAN's_standard_error": 0.28, "methods'_agreement_beyond_0.05_eV": {"on_each_member's_sign": {"agree": 5, "disagree": 1}, "on_each_pair's_order": {"agree": 9, "disagree": 3, "too_close_to_tell": 3}}}, "barrier_eV": {"count": 6, "mean": {"r²SCAN": 1.43, "PBEsol": 1.44, "RPBE": 1.31}, "r²SCAN's_range": [0.64, 2.28], "r²SCAN's_standard_error": 0.27, "methods'_agreement_beyond_0.05_eV": {"on_each_member's_sign": {"agree": 6, "disagree": 0}, "on_each_pair's_order": {"agree": 13, "disagree": 1, "too_close_to_tell": 1}}}, "top_over_the_element_eV": {"count": 6, "mean": {"r²SCAN": 1.77, "PBEsol": 1.58, "RPBE": 1.82}, "r²SCAN's_range": [1.15, 3.08], "r²SCAN's_standard_error": 0.31, "methods'_agreement_beyond_0.05_eV": {"on_each_member's_sign": {"agree": 6, "disagree": 0}, "on_each_pair's_order": {"agree": 9, "disagree": 4, "too_close_to_tell": 2}}}}, "voids": [{"cell": 1, "solution_energy_eV": {"r²SCAN": -0.84, "PBEsol": -0.72, "RPBE": -0.5}, "barrier_eV": {"r²SCAN": 2.0, "PBEsol": 2.08, "RPBE": 1.75}, "top_over_the_element_eV": {"r²SCAN": 1.15, "PBEsol": 1.36, "RPBE": 1.25}, "end_over_start_eV": {"r²SCAN": 1.18, "PBEsol": 1.15, "RPBE": 0.97}, "log10_of_the_hop's_rate_per_s": {"100 °C": {"r²SCAN": -14.1, "PBEsol": -15.2, "RPBE": -10.7, "spread": 4.5}, "400 °C": {"r²SCAN": -1.8, "PBEsol": -2.4, "RPBE": 0.0, "spread": 2.4}}, "in_r²SCAN": {"start's_distance_from_the_void_Å": 0.7, "at_the_start": {"neighbours": {"N": {"count": 4, "shortest_Å": 1.99, "mean_Å": 2.07}, "Ru": {"count": 4, "shortest_Å": 2.55, "mean_Å": 2.79}, "W": {"count": 6, "shortest_Å": 2.87, "mean_Å": 3.18}}, "charge_e": 1.66, "volume_Å³": 12.1, "moment_μB": 0.0, "atoms_near": "N 1.92 -0.22 -0.46; N -0.63 -1.41 -1.34; N -2.10 0.26 -0.03; N -0.01 1.53 -1.51; Ru -1.44 1.38 1.58; Ru 0.34 -0.50 2.68; Ru -0.24 -2.77 0.35; W 2.09 -1.55 1.22; W -2.02 1.64 -1.56; Ru 2.65 1.36 0.60; W 0.39 3.02 -0.15; W -2.59 -1.64 -0.67; N 1.67 -2.74 -0.45; W 0.65 0.96 -3.27; W 0.83 2.13 2.67"}, "host_atoms_displaced_over_1_Å_at_the_start": {"N": 1}, "rise_in_the_cell's_pressure_on_insertion_GPa": 1.17, "estimated_change_at_a_relaxed_volume_eV": {"solution_energy": -0.02, "barrier": -0.07}, "at_the_top": {"neighbours": {"N": {"count": 3, "shortest_Å": 2.05, "mean_Å": 2.29}, "Ru": {"count": 6, "shortest_Å": 2.44, "mean_Å": 2.71}, "W": {"count": 3, "shortest_Å": 2.7, "mean_Å": 3.04}}, "charge_e": 1.26, "volume_Å³": 13.3, "moment_μB": 0.0, "atoms_near": "N -1.28 1.32 -0.92; N 0.08 -0.89 -1.90; Ru 0.91 -2.26 -0.09; Ru -0.56 2.40 0.74; Ru -0.25 -1.40 2.22; Ru 1.13 0.84 2.23; W -2.02 -0.52 -1.72; N 2.50 0.67 -0.86; Ru -1.75 -2.24 0.41; W 2.73 -0.42 0.81; Ru -1.97 0.68 2.34; N 2.74 -1.89 -0.87; W -3.20 1.50 -0.20"}, "moving_most_across_the_top": "the guest", "at_the_end": {"neighbours": {"N": {"count": 2, "shortest_Å": 2.13, "mean_Å": 2.18}, "Ru": {"count": 7, "shortest_Å": 2.49, "mean_Å": 2.73}, "W": {"count": 3, "shortest_Å": 2.63, "mean_Å": 3.06}}, "charge_e": 1.08, "volume_Å³": 14.1, "moment_μB": 0.0}, "jump_Å": 2.23, "neighbours_left_behind": 7, "other_atoms_that_moved_over_1_Å": ["N 1.0"], "band": [[0.0, 0.0], [0.4, 0.82], [1.5, 2.06], [1.7, 1.53], [2.0, 1.81], [2.2, 1.54], [2.2, 1.28]], "other_bands'_tops_eV": ["2.06", "2.32", "2.53 (unfinished)", "2.54 (unfinished)", "2.27 (unfinished)"], "moved_with_spin": false, "rise_in_the_cell's_pressure_from_start_to_top_GPa": 1.25}}, {"cell": 1, "solution_energy_eV": {"r²SCAN": -0.09, "PBEsol": -0.26, "RPBE": 0.18}, "barrier_eV": {"r²SCAN": 1.39, "PBEsol": 1.19, "RPBE": 1.33}, "top_over_the_element_eV": {"r²SCAN": 1.3, "PBEsol": 0.93, "RPBE": 1.51}, "end_over_start_eV": {"r²SCAN": 0.18, "PBEsol": 0.2, "RPBE": 0.2}, "log10_of_the_hop's_rate_per_s": {"100 °C": {"r²SCAN": -5.8, "PBEsol": -3.2, "RPBE": -5.1, "spread": 2.6}, "400 °C": {"r²SCAN": 2.8, "PBEsol": 4.3, "RPBE": 3.2, "spread": 1.5}}, "in_r²SCAN": {"start's_distance_from_the_void_Å": 0.7, "at_the_start": {"neighbours": {"N": {"count": 4, "shortest_Å": 2.02, "mean_Å": 2.05}, "Ru": {"count": 4, "shortest_Å": 2.39, "mean_Å": 2.76}, "W": {"count": 5, "shortest_Å": 3.0, "mean_Å": 3.28}}, "charge_e": 1.69, "volume_Å³": 12.6, "moment_μB": 0.0}, "host_atoms_displaced_over_1_Å_at_the_start": {}, "rise_in_the_cell's_pressure_on_insertion_GPa": 0.83, "estimated_change_at_a_relaxed_volume_eV": {"solution_energy": -0.01, "barrier": 0.01}, "at_the_top": {"neighbours": {"N": {"count": 3, "shortest_Å": 1.99, "mean_Å": 2.2}, "Ru": {"count": 5, "shortest_Å": 2.35, "mean_Å": 2.77}, "W": {"count": 5, "shortest_Å": 2.83, "mean_Å": 3.34}}, "charge_e": 1.39, "volume_Å³": 14.2, "moment_μB": 0.0, "atoms_near": "N 0.35 -0.24 1.94; N -1.02 -1.31 -1.23; Ru 2.07 1.10 -0.15; N 1.11 -2.26 -0.34; Ru 0.75 -1.28 -2.20; Ru -1.33 0.38 -2.34; Ru -1.65 -0.14 2.27; N -2.76 -0.17 0.58; W -2.30 1.63 -0.28; N 1.55 2.29 1.43; Ru 1.42 1.13 -2.78; W 1.96 0.69 2.63; N 3.20 -0.26 1.01; W 2.99 -1.74 -0.33; W -2.93 -1.66 -0.96; W -0.19 2.97 -1.91"}, "moving_most_across_the_top": "the guest", "at_the_end": {"neighbours": {"N": {"count": 3, "shortest_Å": 1.99, "mean_Å": 2.07}, "Ru": {"count": 4, "shortest_Å": 2.67, "mean_Å": 2.75}, "W": {"count": 5, "shortest_Å": 2.76, "mean_Å": 2.95}}, "charge_e": 1.13, "volume_Å³": 14.9, "moment_μB": 0.0}, "jump_Å": 2.76, "neighbours_left_behind": 8, "other_atoms_that_moved_over_1_Å": ["Ru 1.3"], "band": [[0.0, 0.0], [0.3, 0.44], [0.7, 1.4], [1.3, 0.61], [1.3, 0.45], [1.4, 0.72], [1.6, 0.46], [1.6, 0.29], [2.0, 0.96], [2.6, 0.52], [2.8, 0.11]], "other_bands'_tops_eV": ["1.41", "1.53", "1.85 (unfinished)", "1.93 (unfinished)", "1.99 (unfinished)"], "moved_with_spin": false, "rise_in_the_cell's_pressure_from_start_to_top_GPa": -0.58}}, {"cell": 2, "took_the_site_of_a_host_atom": "W", "solution_energy_eV": {"r²SCAN": 0.79, "PBEsol": 0.54, "RPBE": 0.83}, "barrier_eV": {"r²SCAN": 2.28, "PBEsol": 2.46, "RPBE": 2.2}, "top_over_the_element_eV": {"r²SCAN": 3.08, "PBEsol": 3.0, "RPBE": 3.03}, "end_over_start_eV": {"r²SCAN": 1.55, "PBEsol": 1.49, "RPBE": 1.38}, "log10_of_the_hop's_rate_per_s": {"100 °C": {"r²SCAN": -17.9, "PBEsol": -20.3, "RPBE": -16.9, "spread": 3.4}, "400 °C": {"r²SCAN": -3.9, "PBEsol": -5.3, "RPBE": -3.3, "spread": 2.0}}, "in_r²SCAN": {"start's_distance_from_the_void_Å": 2.3, "at_the_start": {"neighbours": {"N": {"count": 3, "shortest_Å": 2.0, "mean_Å": 2.05}, "Ru": {"count": 7, "shortest_Å": 2.53, "mean_Å": 2.93}, "W": {"count": 5, "shortest_Å": 2.99, "mean_Å": 3.18}}, "charge_e": 1.51, "volume_Å³": 12.9, "moment_μB": 0.0, "atoms_near": "N 1.26 1.55 0.11; N -1.77 -0.13 -0.97; N -1.27 0.64 1.57; Ru 1.90 -1.67 0.05; Ru 0.10 2.43 -1.27; Ru -0.66 -2.71 0.46; Ru 0.58 -1.63 2.30; Ru 1.47 0.21 -2.56; W -2.80 -0.71 0.78; W 0.17 0.71 3.01; Ru -1.23 0.54 -2.82; W 3.05 0.77 -0.48; W -1.06 2.70 1.37; W -2.78 1.77 -0.97; Ru 2.72 -0.11 2.09; Ru -2.40 -1.84 -1.86"}, "host_atoms_displaced_over_1_Å_at_the_start": {"W": 1}, "rise_in_the_cell's_pressure_on_insertion_GPa": 2.77, "estimated_change_at_a_relaxed_volume_eV": {"solution_energy": -0.14, "barrier": -0.12}, "at_the_top": {"neighbours": {"N": {"count": 2, "shortest_Å": 1.99, "mean_Å": 2.05}, "Ru": {"count": 8, "shortest_Å": 2.31, "mean_Å": 3.06}, "W": {"count": 4, "shortest_Å": 2.71, "mean_Å": 3.1}}, "charge_e": 1.3, "volume_Å³": 13.9, "moment_μB": 0.0, "atoms_near": "N 0.48 1.87 -0.48; N -1.81 0.76 0.79; Ru -0.85 -1.23 -1.76; Ru 2.12 0.21 1.44; Ru -0.56 -1.55 2.00; W -0.46 0.93 2.51; W 2.40 1.20 -1.08; N -2.57 -0.12 -1.78; Ru -1.61 -2.82 -0.09; W -1.49 2.83 0.62; N 0.11 2.72 1.98; Ru -0.55 2.71 -1.95; Ru 0.87 0.51 -3.23; Ru 1.60 2.96 0.85; Ru 1.94 -2.50 1.53; W -3.49 -0.48 0.01"}, "moving_most_across_the_top": "the guest", "at_the_end": {"neighbours": {"Ru": {"count": 9, "shortest_Å": 2.32, "mean_Å": 2.8}, "W": {"count": 3, "shortest_Å": 2.85, "mean_Å": 3.16}}, "charge_e": 0.78, "volume_Å³": 14.7, "moment_μB": 0.0}, "jump_Å": 2.08, "neighbours_left_behind": 8, "other_atoms_that_moved_over_1_Å": ["Ru 2.5", "N 1.0"], "band": [[0.0, 0.0], [0.1, 0.25], [0.2, 1.61], [0.3, 1.88], [0.7, 2.17], [1.0], [1.2, 2.38], [1.2, 2.2], [1.4, 2.2], [1.7, 2.01], [2.1, 1.63]], "other_bands'_tops_eV": ["3.72", "3.79", "3.84", "2.90 (to no well)"], "proposed_paths_that_gave_no_band": 1, "moved_with_spin": false, "rise_in_the_cell's_pressure_from_start_to_top_GPa": 1.06}}, {"cell": 2, "solution_energy_eV": {"r²SCAN": 0.79, "PBEsol": 0.54, "RPBE": 0.83}, "barrier_eV": {"r²SCAN": 1.48, "PBEsol": 1.48, "RPBE": 1.34}, "top_over_the_element_eV": {"r²SCAN": 2.28, "PBEsol": 2.02, "RPBE": 2.17}, "end_over_start_eV": {"r²SCAN": 0.57, "PBEsol": 0.61, "RPBE": 0.56}, "log10_of_the_hop's_rate_per_s": {"100 °C": {"r²SCAN": -7.2, "PBEsol": -7.1, "RPBE": -5.1, "spread": 2.1}, "400 °C": {"r²SCAN": 2.0, "PBEsol": 2.1, "RPBE": 3.1, "spread": 1.1}}, "in_r²SCAN": {"start's_distance_from_the_void_Å": 1.0, "at_the_start": {"neighbours": {"N": {"count": 3, "shortest_Å": 1.93, "mean_Å": 2.05}, "Ru": {"count": 7, "shortest_Å": 2.48, "mean_Å": 2.82}, "W": {"count": 4, "shortest_Å": 2.55, "mean_Å": 3.02}}, "charge_e": 1.29, "volume_Å³": 12.1, "moment_μB": 0.0, "atoms_near": "N 0.53 1.81 -0.43; N -1.44 -0.07 -1.44; N 0.23 -1.69 1.37; Ru 0.41 -2.34 -0.71; W -0.49 0.25 2.49; Ru -2.62 -0.42 0.27; Ru 2.00 -0.73 1.69; Ru 2.55 -0.82 -0.92; W -1.23 1.99 -1.64; Ru -1.86 1.93 1.10; Ru 1.75 2.08 1.24; W -0.17 -0.71 -3.01; Ru 2.09 1.87 -1.49; N 1.09 0.84 -2.90; W -1.65 -2.54 1.91"}, "host_atoms_displaced_over_1_Å_at_the_start": {}, "rise_in_the_cell's_pressure_on_insertion_GPa": 2.77, "estimated_change_at_a_relaxed_volume_eV": {"solution_energy": -0.14, "barrier": 0.02}, "at_the_top": {"neighbours": {"N": {"count": 3, "shortest_Å": 1.94, "mean_Å": 2.02}, "Ru": {"count": 5, "shortest_Å": 2.48, "mean_Å": 2.75}, "W": {"count": 4, "shortest_Å": 2.76, "mean_Å": 3.08}}, "charge_e": 1.49, "volume_Å³": 12.0, "moment_μB": 0.0}, "moving_most_across_the_top": "N, 1.9 Å from the guest", "at_the_end": {"neighbours": {"N": {"count": 3, "shortest_Å": 1.95, "mean_Å": 2.14}, "Ru": {"count": 5, "mean_Å": 2.71}, "W": {"count": 4, "shortest_Å": 2.64, "mean_Å": 2.95}}, "charge_e": 1.28, "volume_Å³": 12.5, "moment_μB": 0.0}, "jump_Å": 2.18, "neighbours_left_behind": 7, "other_atoms_that_moved_over_1_Å": ["W 1.6", "N 1.4"], "band": [[0.0, 0.0], [0.0, 0.25], [0.6, 1.01], [1.0, 0.83], [1.0, 1.02], [1.1, 1.23], [1.2, 1.13], [1.3, 1.21], [1.6, 1.39], [2.0, 0.8], [2.2, 0.53]], "other_bands'_tops_eV": ["1.73", "1.93 (unfinished)", "2.27 (unfinished)", "2.63 (unfinished)"], "moved_with_spin": false, "rise_in_the_cell's_pressure_from_start_to_top_GPa": -0.21}}, {"cell": 3, "solution_energy_eV": {"r²SCAN": 0.58, "PBEsol": 0.28, "RPBE": 0.89}, "barrier_eV": {"r²SCAN": 0.76, "PBEsol": 0.8, "RPBE": 0.54}, "top_over_the_element_eV": {"r²SCAN": 1.35, "PBEsol": 1.08, "RPBE": 1.43}, "end_over_start_eV": {"r²SCAN": 0.45, "PBEsol": 0.64, "RPBE": 0.27}, "log10_of_the_hop's_rate_per_s": {"100 °C": {"r²SCAN": 2.6, "PBEsol": 2.1, "RPBE": 5.6, "spread": 3.5}, "400 °C": {"r²SCAN": 7.4, "PBEsol": 7.2, "RPBE": 9.1, "spread": 1.9}}, "host_settled_by_eV": {"r²SCAN": 0.13}, "in_r²SCAN": {"start's_distance_from_the_void_Å": 0.6, "at_the_start": {"neighbours": {"N": {"count": 3, "shortest_Å": 2.09, "mean_Å": 2.15}, "Ru": {"count": 5, "shortest_Å": 2.58, "mean_Å": 2.83}, "W": {"count": 4, "shortest_Å": 2.8, "mean_Å": 2.93}}, "charge_e": 1.28, "volume_Å³": 13.7, "moment_μB": 0.0, "atoms_near": "N 1.89 -0.55 -0.69; N -1.59 1.42 0.44; N 0.85 1.94 -0.57; Ru -2.27 0.15 -1.22; Ru 0.13 -1.97 1.68; Ru 1.33 0.65 -2.31; N -0.75 0.16 -2.69; W -1.87 0.22 2.08; Ru 0.78 0.54 2.66; W 2.66 1.03 0.42; W 1.26 -2.58 -0.54; W -0.93 2.83 -0.93; N -1.94 -1.75 2.12; N -2.72 -1.84 -0.75; N 1.92 2.05 1.95; Ru -1.19 -3.11 -0.81; N 1.09 -2.19 -2.48"}, "host_atoms_displaced_over_1_Å_at_the_start": {"N": 1}, "rise_in_the_cell's_pressure_on_insertion_GPa": 0.76, "estimated_change_at_a_relaxed_volume_eV": {"solution_energy": -0.01, "barrier": -0.07}, "at_the_top": {"neighbours": {"N": {"count": 4, "shortest_Å": 2.02, "mean_Å": 2.13}, "Ru": {"count": 6, "shortest_Å": 2.58, "mean_Å": 2.92}, "W": {"count": 3, "shortest_Å": 2.56, "mean_Å": 2.96}}, "charge_e": 1.42, "volume_Å³": 13.4, "moment_μB": 0.0, "atoms_near": "N -1.81 -0.70 0.57; N -0.53 1.53 -1.38; N 1.53 -1.02 -1.15; N 2.03 0.64 0.51; W 1.83 -1.60 0.81; Ru -0.61 -2.42 0.66; Ru -2.10 1.55 0.09; W 0.49 0.05 -2.71; Ru 1.67 1.91 -1.09; Ru 0.62 -0.78 2.88; Ru -3.00 -0.83 -0.98; Ru 0.63 -2.64 -1.82; N -1.28 2.83 1.70; W 3.38 0.06 -1.15; N 1.20 3.33 0.53"}, "moving_most_across_the_top": "the guest", "at_the_end": {"neighbours": {"N": {"count": 3, "shortest_Å": 2.05, "mean_Å": 2.09}, "Ru": {"count": 6, "shortest_Å": 2.59, "mean_Å": 2.86}, "W": {"count": 3, "shortest_Å": 2.71, "mean_Å": 2.88}}, "charge_e": 1.24, "volume_Å³": 14.3, "moment_μB": 0.0}, "jump_Å": 2.67, "neighbours_left_behind": 8, "other_atoms_that_moved_over_1_Å": ["Ru 1.1"], "band": [[0.0, 0.0], [0.0, 0.02], [0.0, 0.08], [0.3, 0.4], [0.7, 0.44], [1.1, 0.71], [1.4, 0.65], [1.8, 0.72], [2.1, 0.56], [2.5, 0.31], [2.7, 0.35]], "band's_warnings": ["neb_end_point"], "other_bands'_tops_eV": ["1.04", "1.73 (unfinished)", "2.08 (unfinished)"], "moved_with_spin": false, "rise_in_the_cell's_pressure_from_start_to_top_GPa": 1.52}}, {"cell": 3, "solution_energy_eV": {"r²SCAN": 0.84, "PBEsol": 0.44, "RPBE": 0.79}, "barrier_eV": {"r²SCAN": 0.64, "PBEsol": 0.65, "RPBE": 0.72}, "top_over_the_element_eV": {"r²SCAN": 1.48, "PBEsol": 1.09, "RPBE": 1.51}, "end_over_start_eV": {"r²SCAN": -1.03, "PBEsol": -0.67, "RPBE": -0.89}, "log10_of_the_hop's_rate_per_s": {"100 °C": {"r²SCAN": 4.2, "PBEsol": 4.1, "RPBE": 3.1, "spread": 1.1}, "400 °C": {"r²SCAN": 8.3, "PBEsol": 8.3, "RPBE": 7.7, "spread": 0.6}}, "host_settled_by_eV": {"r²SCAN": 0.2}, "in_r²SCAN": {"start's_distance_from_the_void_Å": 0.1, "at_the_start": {"neighbours": {"N": {"count": 2, "shortest_Å": 2.04, "mean_Å": 2.07}, "Ru": {"count": 7, "shortest_Å": 2.54, "mean_Å": 2.68}, "W": {"count": 3, "shortest_Å": 2.66, "mean_Å": 2.95}}, "charge_e": 1.09, "volume_Å³": 13.0, "moment_μB": 0.0}, "host_atoms_displaced_over_1_Å_at_the_start": {"N": 1}, "rise_in_the_cell's_pressure_on_insertion_GPa": 2.17, "estimated_change_at_a_relaxed_volume_eV": {"solution_energy": -0.11, "barrier": 0.03}, "at_the_top": {"neighbours": {"N": {"count": 2, "shortest_Å": 2.02, "mean_Å": 2.07}, "Ru": {"count": 7, "shortest_Å": 2.47, "mean_Å": 2.74}, "W": {"count": 2, "shortest_Å": 2.73, "mean_Å": 2.82}}, "charge_e": 1.14, "volume_Å³": 13.9, "moment_μB": 0.0}, "moving_most_across_the_top": "Ru, 3.1 Å from the guest", "at_the_end": {"neighbours": {"N": {"count": 2, "shortest_Å": 1.95, "mean_Å": 2.2}, "Ru": {"count": 9, "shortest_Å": 2.67, "mean_Å": 2.98}, "W": {"count": 4, "shortest_Å": 2.59, "mean_Å": 2.99}}, "charge_e": 0.99, "volume_Å³": 14.6, "moment_μB": 0.0}, "jump_Å": 2.46, "neighbours_left_behind": 5, "other_atoms_that_moved_over_1_Å": ["Ru 2.9"], "band": [[0.0, 0.0], [0.1, 0.13], [0.4, 0.54], [0.6], [0.6, 0.67], [1.1, 0.8], [1.7, 0.18], [2.0, -0.18], [2.1, -0.49], [2.2, -0.79], [2.5, -1.11]], "other_bands'_tops_eV": ["0.81", "0.84", "1.17 (unfinished)", "1.28 (unfinished)", "2.05 (unfinished)", "2.16 (unfinished)"], "moved_with_spin": false, "rise_in_the_cell's_pressure_from_start_to_top_GPa": -0.39}}], "run_times": ["a search for paths on the learned potential PET-MAD-S 1.6 (109 atoms): 6,876 s on 16 vCPUs (AMD EPYC).", "r²SCAN relaxations and elastic bands in our DFT code, for a guest in a void, 17 runs (109 atoms): 37 to 165 s each on one H100.", "searches for saddles and their ends with a learned potential, and not DFT, 8 runs (109 atoms): 48 to 134 s each on one shared H100.", "a search for paths on the learned potential PET-MAD-S 1.6, 2 runs (109 atoms): 2,288 to 2,608 s each on 4 vCPUs (AMD EPYC).", "searches for lower electronic states, and single points in r²SCAN, PBEsol and RPBE, in our DFT code, 9 runs (108 to 109 atoms): 41 to 120 s each on one H100.", "r²SCAN relaxation of an element's crystal in our DFT code (1 atoms): 9 s on 8 vCPUs (AMD EPYC).", "PBEsol relaxation of an element's crystal in our DFT code (1 atoms): 7 s on 8 vCPUs (AMD EPYC).", "RPBE relaxation of an element's crystal in our DFT code (1 atoms): 8 s on 8 vCPUs (AMD EPYC).", "searches for lower electronic states, and single points in r²SCAN, PBEsol and RPBE, in our DFT code, 2 runs (108 atoms): 39 to 40 s each on one H200."]}